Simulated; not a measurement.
{"formula": "NaLi6SbO6", "space_group": "R-3m", "property": "orbital make-up of the electronic states", "method": {"name": "r²SCAN, with Löwdin's projections of the states", "program": "our DFT code", "known_error": "In our tests on 61 crystals, our DFT code and VASP agreed within 0.05 eV on a centre and 1 point on a share nine times in ten, but another choice of orbitals often changes a share by 10 to 60% of itself, and typically moves a centre by 0.1 eV, or by 0.3 for an early metal's d and 0.7 for a metal's p."}, "notes": ["Our DFT code projects the states on free atoms' orbitals, made orthogonal by Löwdin's method, and our own script averages over energy, so counts and shares are approximate.", "A shell's centre is the mean energy of the middle 80% of its filled states, over all its element's atoms, and its marks are the means around their 10% and 90% points. Its count includes its share of the bonds, so a formally empty shell has one too.", "What a shell has below the lowest energy that is counted, as in the 2s bands of N, O and F, is left out, so its count can be short.", "Energies are from the valence-band top, and states are counted down to −12 eV, or −17 for Sb 5s. A shell may have gaps between its marks, so its centre is a mean and needn't be a level. Weight in a distant band can pull a mark far out, and the centre too.", "The shares of the highest filled and the lowest empty state are means over any states that are degenerate with them. Those within 0.3 eV can differ, since a flatter band nearby can outweigh that state.", "These states are calculated without spin–orbit coupling, which would split Sb 5p.", "The remaining notes are on the crystal's structure and ground state.", "The gap in r²SCAN is typically 20 to 30% too narrow, by our tests."], "caution": "Some of these results are doubtful; see the notes after them.", "values": {"filled_shells": {"Sb 5s": {"electrons_per_atom": 0.7, "centre_eV": -7.1, "lower_mark_eV": -7.3, "upper_mark_eV": -7.0}, "Sb 5p": {"electrons_per_atom": 1.1, "centre_eV": -3.94, "lower_mark_eV": -4.3, "upper_mark_eV": -3.3}, "O 2p": {"electrons_per_atom": 5.3, "centre_eV": -1.67, "lower_mark_eV": -4.1, "upper_mark_eV": -0.5}}, "shares_within_0.3_eV_of_the_valence_band_top_percent": {"O 2p": 98, "the rest": 2}, "shares_within_0.3_eV_of_the_conduction_band_bottom_percent": {"O 2p": 16, "Sb 5s": 11, "the rest": 73}, "shares_of_the_highest_filled_state_percent": {"O 2p": 99, "the rest": 1}, "shares_of_the_lowest_empty_state_percent": {"O 2p": 13, "Sb 5s": 10, "the rest": 76}}, "structure": {"cell": {"a": 8.192, "c": 7.054}, "sites": [["Na", "3a", 0, 0, 0], ["Li", "18g", 0.3441, 0, 0.5], ["Sb", "3b", 0, 0, 0.5], ["O", "18h", 0.1179, 0.8821, 0.6574]], "relaxed_in": "r²SCAN", "starting_structure": "a calculated one, made by putting other elements into a structure from the Materials Project or the Crystallography Open Database and relaxing it with the learned potential PET-OMat"}, "ground_state": {"method": "r²SCAN", "program": "our DFT code", "energy_above_hull_meV_per_atom": 0, "magnetic_order": "none"}, "notes_on_the_results": {"notes": ["The rest of the states lies in shells that aren't named, such as most elements' outer s, or in no orbital, as between the atoms. At the conduction-band bottom it is so large that the named shells are a poor description. Most metals' empty p shells aren't projected on, so their neighbours' counts and shares take in part of that weight."]}, "run_times": {"this_property": ["Our DFT code, r²SCAN single point with density of states (14 atoms, 5×5×5 k-mesh, 11×11×11 k-mesh for the density of states): 8 s on 16 vCPUs (AMD EPYC)."]}}